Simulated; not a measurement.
{"formula": "VNi2Rh6", "space_group": "C2/m", "property": "magnetic ground state among collinear orders", "method": {"name": "r²SCAN", "program": "dft", "known_error": "On metals of V to Ni other than oxides and halides in our tests, it told rightly whether a magnet has a net moment or is an antiferromagnet in 82 of 96, made strong magnets' net moments 14% too large on average, and gave moments to 13 of 22 that have no magnetic order. Its competing phases and elements may have used any of our builds. Put on one zero, their energies agreed within 0.13 meV per atom in nine of ten, but about one magnetic run in fifty ended in another state."}, "notes": ["The moments are spins alone, and a site's is that within a sphere whose radius is about 0.4 of its atom's shortest bond.", "A label such as Rh1 counts that element's sites, in the structure's order.", "Moments that are too large can reverse the polarisation's sign, as they do in iron.", "In our tests r²SCAN made most magnetic metals' net moments too large, a few by over half. A weak moment can be several times too large, and even a large one may not be real."], "caution": "Some of these results are doubtful; see the notes after them.", "structure": {"cell": {"a": 8.263, "b": 3.761, "c": 7.854, "beta": 106.79}, "sites": [["V", "2a", 0, 0, 0], ["Ni", "4i", 0.331, 0, 0.7799], ["Rh", "4i", 0.0048, 0, 0.3245], ["Rh", "4i", 0.3346, 0, 0.4464], ["Rh", "4i", 0.3366, 0, 0.1088]], "relaxed_in": "r²SCAN", "starting_structure": "a calculated one from the Alexandria database"}, "values": {"magnetic_order": "ferrimagnetic", "kind_of_order_is_decided_in_this_method": false, "net_moment_μB_per_formula_unit": 2.05, "magnetisation_T": 0.2, "site_moments_μB": {"V": -0.43, "Ni": 0.63, "Rh1": 0.31, "Rh2": 0.15, "Rh3": 0.25}, "spin_polarisation_at_fermi_level_percent": -11, "list_of_orders": [{"order": "spins opposed in all of the Rh1–V pairs at 2.54 Å, all of the Rh1–Rh1 pairs at 2.78 Å, none of the Ni–Ni pairs at 3.76 Å, none at 4.47 Å and all at 5.85 Å (0.3 μB on V)", "energy_meV_per_magnetic_atom": -0.8}, {"order": "the ground state's order (spins opposed in all of the Rh1–V pairs at 2.54 Å, none of the Rh1–Rh1 pairs at 2.78 Å, none of the Ni–Ni pairs at 3.76 Å, none at 4.47 Å and none at 5.85 Å)", "energy_meV_per_magnetic_atom": 0}, {"order": "spins opposed in none of the Ni–Ni pairs at 3.76 Å, all at 4.47 Å and all at 5.85 Å (no moment on V, 0.5 μB on Ni and 0.1 μB on Rh)", "energy_meV_per_magnetic_atom": 3.6}]}, "ground_state": {"method": "r²SCAN", "program": "dft", "energy_above_hull_meV_per_atom": 50}, "notes_on_the_results": {"notes": ["By their coarse meshes of k-points, the list's energies can be several meV off.", "The polarisation is averaged over about 0.1 eV, and is negative since it favours the minority spin.", "The magnetic order is undecided, since the lowest states are too close to rank with confidence. One of them has opposed spins and no net moment, and the values are for another. Spins are opposed in all of the Ni–V pairs at 2.66 Å and in all at 3.63 Å.", "This is the lowest state found from 49 collinear starts. The list's distances and energies, per V or Ni atom, are from rougher runs with fewer k-points, on the structure relaxed from parallel spins. With the two compared states relaxed and with the full k-points, the lowest of them no longer lies lower. Some spins of a parallel start turned over by themselves, so there is no relaxed parallel state to compare with. The list leaves out further states, from +8.2 up."]}}